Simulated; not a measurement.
{"formula": "RbAg3Se2", "space_group": "C2/m", "property": "band gap", "method": {"name": "HSE06, without phonons or spin–orbit coupling, but for the values that name the coupling", "program": "dft", "known_error": "In our tests on 80 compounds of Cu or Ag, HSE06 missed the measured gap by 0.35 eV on average, and was usually too narrow."}, "notes": ["HSE06's band edges were sought on its k-mesh, at points where the ground state's bands lie at or near their edges, and where its own levels pointed to a narrower gap. So a place that symmetry doesn't fix is usually taken from those bands, and is only rough.", "Coordinates of k are in the reciprocal axes of the conventional cell."], "caution": "The crystal's structure or ground state is in some doubt; see the notes after the results.", "values": {"band_gap_eV": 0.82, "gap_type": "indirect", "valence_top_at": "near k = (0.44, 0, −0.33)", "conduction_bottom_at": "Γ", "least_direct_gap_eV": 0.86, "least_direct_gap_at": "Γ", "band_gap_with_spin_orbit_eV": 0.81}, "structure": {"cell": {"a": 16.639, "b": 4.396, "c": 8.995, "beta": 113.53}, "sites": [["Rb", "4i", 0.1351, 0, 0.0476], ["Ag", "4i", 0.0585, 0, 0.406], ["Ag", "4i", 0.3112, 0, 0.561], ["Ag", "4i", 0.4094, 0, 0.3585], ["Se", "4i", 0.1992, 0, 0.6996], ["Se", "4i", 0.4799, 0, 0.7808]], "relaxed_in": "r²SCAN", "starting_structure": "a measured one from the Crystallography Open Database"}, "ground_state": {"method": "r²SCAN", "program": "dft", "energy_above_hull_meV_per_atom": 0, "band_gap_eV": 0.37, "magnetic_order": "none"}, "notes_on_the_results": {"notes": ["At their nearest, the two edges' k-points lie 0.25 Å⁻¹ apart.", "The gap with spin–orbit coupling is HSE06's, less the 0.01 eV that the coupling takes from the gap in r²SCAN on this structure.", "The remaining notes are on the crystal's structure and ground state.", "Learned potentials relaxed some other structures of this formula and put them higher, and DFT didn't calculate them, so one may still be lower."]}, "run_times": {"this_property": ["HSE06 single point with band energies (12 atoms, 60 k-points, bands at 3 k-points): 85 s on 16 vCPUs (AMD EPYC).", "HSE06 single point (12 atoms, 60 k-points): 3.0 min on 16 vCPUs (AMD EPYC).", "r²SCAN+SOC single point with band energies (12 atoms, 60 k-points, with a search for the band edges over many further k-points): 23 s on 16 vCPUs (AMD EPYC).", "Together these used 76 vCPU-minutes.", "Of these, the runs added for a study of the band edges with spin–orbit coupling (methods run: r²SCAN+SOC) used 6.1 vCPU-minutes.", "A calculation may also rest on runs that weren't added for it."]}}